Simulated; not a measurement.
{"step": "NH3* → NH2* + H*", "covered_by": "tmm*, 3 in the cell, or 2.9 a nm²", "abbreviations": {"tmm": "trimethylenemethane, C4H6"}, "face": "Ru(0001)", "about": "Part of a network of reactions for the thermal atomic layer deposition of Ru on itself. The slab was cut from the crystal at rev-vdW-DF2's lattice (a = 2.711, c = 4.276 Å), and is 6.4 Å thick, with its lowest 50% of atoms held. In rev-vdW-DF2's tests of this slab with Cl, CO and an adatom, a finer k-mesh than the energies' moved an energy of adsorption by up to 0.01 eV (0.5%), a wider cell (where the site was the same) by 0.01 eV (0.6%), and more held layers by 0.07 eV (3.3%), where the percentages are of those energies' mean size.", "method": "Plane-wave PAW DFT in our DFT code. rev-vdW-DF2 made the structures and vibrations, from starts that learned potentials proposed, and r²SCAN+rVV10, optB88-vdW and RPBE are single points on those structures. optB88-vdW is close kin to rev-vdW-DF2, so their agreement shows little. RPBE has no dispersion, so it binds large fragments too weakly, to the slab and to each other. A star marks what is adsorbed. Energies are electronic, with no zero-point energy unless they say so. PET-MAD ran with D3 dispersion. The slab is Ru64, with its lowest 32 atoms held, in a cell of 1.02 nm² by 22.5 Å, with a dipole correction. Its k-mesh is 2×2 shifted for structures and 3×3 shifted for energies, which are extrapolated from a Gaussian smearing of 0.2 eV. Each energy had a search for lower electronic states. rev-vdW-DF2's also tested for a magnet, and the other methods have spin only where it found one. In a bond or a structure the slab's atoms are marked (s) and the layer's (l), and z is from the slab's highest atom under the layer alone. Atoms count as bonded within 1.22 times the sum of their covalent radii plus 0.1 Å, and hollows of different stacking aren't told apart. Wavenumbers are with the slab held still, so by the reduced mass the stretch of a bond to one of its atoms is too low, by up to about half where that atom is much the lighter. The layer is held still too, so the stretch of a heavy atom's bond to one of its light atoms can be several times too low. The layer's copies are spectators, and whatever the equation names is added to them. Every structure has that same count, which stay whole on the slab but are arranged anew, and its energy is taken against the layer alone, as its own search arranged it, which needn't be the lowest way. What is added can squeeze the spectators into the rest of a small cell, which can cost more than on a wide face at this coverage. Only a metal atom that is added, bare or in a complex, may bond to spectators, and not if one of its ligands is their like. Any other bond to one counts as another species, and so as another step. Whether such a layer would form, or last at a process's temperature, isn't tested here. Each reactant and product is at its lowest found, in a cell of its own with the whole layer.", "the_layer_alone_in_rev-vdW-DF2": {"copies_by_their_bonds": {"C to 1 Ru (×3)": 2, "C to 1 Ru (×4)": 1}}, "search": "The learned potential PET-MAD began 18 scans and 40 guesses with the bonds half made, tried tops in 64 further arrangements of the spectators, and refined the lowest. DFT tried 3 of its lowest paths, and a lower one may exist. Moves between sites, of the spectators too, are taken to be faster than the step.", "known_errors": ["Against 15 barriers of small molecules on Ru, Rh, Ir and NiAl, derived from measurements (three are those of functionals that match molecular beams, one of them RPBE), the mean absolute error was 0.41 eV (46% of the mean size) in rev-vdW-DF2, 0.50 (55%) in r²SCAN+rVV10, 0.35 (39%) in optB88-vdW and 0.16 (18%) in RPBE. On average rev-vdW-DF2 put the 7 from the gas 0.56 eV (77%) too low, the 5 splittings on the surface 0.29 eV (31%) too low and the 3 recombinations 0.28 eV (22%) too high. In rev-vdW-DF2, 29 differences between them of over 0.2 eV (0.87 on average) were 58% off, and 86% had the right sign. So rev-vdW-DF2 missed our pass mark (0.2 eV and 25%, with differences under 50% off and 85% right in sign). RPBE met it. Trends between faces are barely tested. No measured case had a halogen, a precursor or a large ligand, or was on Mo or a silicide.", "That check is of clean faces. Among spectators only two values were checked, water's binding among O on Ru and CO's barrier to burning among O on Rh (with 0.44 of a layer, against the measured 0.5), and the mean absolute error was 0.18 eV (20% of the mean size) in rev-vdW-DF2, 0.33 (37%) in r²SCAN+rVV10, 0.18 (21%) in optB88-vdW and 0.27 (30%) in RPBE. These are too few for a pass.", "A lower arrangement may exist. A fragment that is no step's reactant has seldom had such a start.", "Of 161 random states and tops on covered faces, a search twice as long from another seed found one lower by over 0.1 eV for 29 (18%), by 1.12 eV at most, and only a higher one for 25. It found one for 1 of the 2 that had none.", "In 14 random cases with no spin in the narrower cells, VASP's r²SCAN+rVV10 gave the saddles' heights over their two ends within 0.008 eV of this program's on average (1.0% of their mean size), and 0.04 eV at worst."], "outcome": "The top is a saddle that was converged on DFT's forces, with a negative curvature along its mode. DFT relaxations from its two sides gave the structures before and after it. Those could stop at 0.05 eV/Å, so either may be a shelf and no true minimum.", "top_above_the_reactants_eV": {"covered": {"rev-vdW-DF2": 1.04, "r²SCAN+rVV10": 1.12, "optB88-vdW": 1.09, "RPBE": 1.13, "range": "0.09 eV, 8% of their mean size (0.08 eV without RPBE)"}, "clean": {"rev-vdW-DF2": 1.21, "r²SCAN+rVV10": 1.24, "optB88-vdW": 1.27, "RPBE": 1.36}}, "top_above_the_free_molecule_eV": {"covered": {"rev-vdW-DF2": 0.76, "r²SCAN+rVV10": 0.67, "optB88-vdW": 0.85, "RPBE": 1.78, "range": "1.11 eV, 109% of their mean size (0.18 eV without RPBE)", "signs": "agree"}, "clean": {"rev-vdW-DF2": 0.03, "r²SCAN+rVV10": -0.06, "optB88-vdW": 0.1, "RPBE": 0.72}}, "top_above_the_products_eV": {"covered": {"rev-vdW-DF2": 1.43, "r²SCAN+rVV10": 1.53, "optB88-vdW": 1.44, "RPBE": 1.36, "range": "0.17 eV, 12% of their mean size (0.10 eV without RPBE)"}, "clean": {"rev-vdW-DF2": 1.39, "r²SCAN+rVV10": 1.48, "optB88-vdW": 1.39, "RPBE": 1.38}}, "reaction_energy_eV": {"covered": {"rev-vdW-DF2": -0.39, "r²SCAN+rVV10": -0.41, "optB88-vdW": -0.35, "RPBE": -0.23, "range": "0.18 eV, 52% of their mean size (0.06 eV without RPBE)", "signs": "agree"}, "clean": {"rev-vdW-DF2": -0.18, "r²SCAN+rVV10": -0.24, "optB88-vdW": -0.12, "RPBE": -0.01}}, "rise_of_the_top_from_the_clean_face_eV": {"rev-vdW-DF2": 0.73, "r²SCAN+rVV10": 0.74, "optB88-vdW": 0.75, "RPBE": 1.05, "range": "0.32 eV, 39% of their mean size (0.02 eV without RPBE)", "signs": "agree"}, "rates": {"about": "By transition-state theory, at kT/h over the highest in free energy of the top and the two sides, with no tunnelling, diffusion or count of equivalent paths. Where two fragments meet, a constant is per site, and is to be multiplied by both coverages. The adsorbate's atoms vibrate harmonically on a rigid slab, with imaginary modes and those under 50 cm⁻¹ raised to that, which understates the entropy of what is loosely bound. They leave out the layer's own vibrations and the entropy of its arrangements.", "°C": [200, 300, 400], "forward": {"rev-vdW-DF2_zero_point_change_to_the_top_eV": -0.26, "rev-vdW-DF2_prefactor_over_the_top_at_300_°C_per_s": "1.1e+13", "log10_rate_constant_per_s": {"rev-vdW-DF2": [4.7, 6.2, 7.3], "r²SCAN+rVV10": [3.8, 5.5, 6.7], "optB88-vdW": [4.1, 5.7, 6.9], "RPBE": [3.7, 5.4, 6.6], "range": [1.0, 0.8, 0.7], "range_without_RPBE": [0.9, 0.7, 0.6]}}, "backward": {"rev-vdW-DF2_zero_point_change_to_the_top_eV": -0.07, "rev-vdW-DF2_prefactor_over_the_top_at_300_°C_per_s": "1.6e+13", "log10_rate_constant_per_s": {"rev-vdW-DF2": [-1.4, 1.2, 3.1], "r²SCAN+rVV10": [-2.5, 0.4, 2.3], "optB88-vdW": [-1.5, 1.2, 3.0], "RPBE": [-0.6, 1.9, 3.6], "range": [1.9, 1.5, 1.3], "range_without_RPBE": [1.1, 0.8, 0.8]}}, "from_the_gas": {"about": "Of an ideal gas that is trapped at every collision, and then either leaves or takes this step, on 15 sites a nm². It assumes a free way to where the path begins, which may be a ready hole in the layer, so the real chance may be orders of magnitude lower.", "collisions_per_site_and_s_at_10_Pa": [20000.0, 18000.0, 16000.0], "log10_chance_per_collision_if_the_way_in_is_free": {"rev-vdW-DF2": [-10.0, -8.7, -7.8], "r²SCAN+rVV10": [-9.1, -8.0, -7.2], "optB88-vdW": [-11.0, -9.5, -8.5], "RPBE": [-20.8, -17.7, -15.4], "range": [11.7, 9.7, 8.2], "range_without_RPBE": [1.9, 1.5, 1.3]}}}, "in_rev-vdW-DF2": {"apart": {"NH3*": "N to 1 Ru", "H*": "H to 3 Ru", "NH2*": "N to 2 Ru"}, "along_the_path": {"before": {"eV_against_the_top_on_the_structures_mesh": -1.05, "parting_N1–H3_Å": 1.02, "bonded": "N to 1 Ru"}, "top": {"eV_against_the_top_on_the_structures_mesh": 0.0, "parting_N1–H3_Å": 1.56, "bonded": "N to 1 Ru; H to 2 Ru"}, "after": {"eV_against_the_top_on_the_structures_mesh": -1.15, "parting_N1–H3_Å": 2.51, "bonded": "N to 2 Ru; H to 3 Ru"}}, "at_the_top": {"bonds_to_the_slab_Å": {"N1–Ru(s)": [2.07], "H3–Ru(s)": [1.88, 1.89]}, "own_bonds_Å": {"N1–H2": 1.02, "N1–H4": 1.02}, "bader_charge_e": -0.29, "bader_charges_e": {"N1": -1.01, "H2": 0.35, "H3": 0.02, "H4": 0.35}, "work_function_eV": {"the_layer_alone": 4.04, "with_it": 3.92}, "wavenumbers_cm-1": "1066i 170 291 417 428 517 615 746 996 1449 3393 3497", "to_the_nearest_spectators_Å": ["H2–H(l) 1.60", "H4–H(l) 1.75", "N1–H(l) 2.92"], "structure_Å": "N1 0.00 0.00 1.97; H2 0.80 0.11 2.58; H3 0.01 -1.37 1.23; H4 -0.85 -0.10 2.52; Ru(s) -0.01 0.62 0.00; Ru(s) 1.34 -1.73 -0.05; Ru(s) -1.38 -1.79 0.00; H(l) 2.40 0.05 2.65; H(l) -2.51 0.42 2.66; H(l) -1.47 2.44 2.59"}}, "notes": ["In RPBE the reactant lies above the free molecule at this structure, so barriers and rates from that state mean little there."], "run_times": ["a search for a fragment's layers with the learned potential PET-MAD (124 atoms): 1,843 s on 16 vCPUs (AMD EPYC).", "anneals by molecular dynamics, and relaxations with a learned potential, and not DFT (94 atoms): 102 s on one shared H100.", "relaxations with a learned potential, and not DFT (94 atoms): 1 s on one shared H100.", "rev-vdW-DF2 relaxation of a slab in our DFT code, 4 runs (94 atoms): 94 to 155 s each on 16 vCPUs (AMD EPYC).", "rev-vdW-DF2 single point on a slab in our DFT code, with a search for lower electronic states, 4 runs (94 to 98 atoms): 39 to 356 s each on 16 vCPUs (AMD EPYC, Intel Xeon).", "a search for a fragment's poses with the learned potential PET-MAD (68 atoms): 71 s on 16 vCPUs (AMD EPYC).", "a search for a step's saddles with the learned potential PET-MAD, 2 runs (68 to 98 atoms): 505 to 1,607 s each on 16 vCPUs (AMD EPYC, Intel Xeon).", "a search for a fragment's poses among spectators with the learned potential PET-MAD (98 atoms): 298 s on 16 vCPUs (AMD EPYC).", "rev-vdW-DF2 search for a saddle and its ends in our DFT code, with the learned potential PET-MAD choosing the steps (98 atoms): 1,005 s on 16 vCPUs (Intel Xeon).", "r²SCAN+rVV10 single point on a slab in our DFT code, with a search for lower electronic states, 2 runs (94 to 98 atoms): 134 to 462 s each on 16 vCPUs (AMD EPYC, Intel Xeon).", "optB88-vdW single point on a slab in our DFT code, with a search for lower electronic states, 2 runs (94 to 98 atoms): 66 to 108 s each on 16 vCPUs (AMD EPYC, Intel Xeon).", "RPBE single point on a slab in our DFT code, with a search for lower electronic states, 2 runs (94 to 98 atoms): 52 to 112 s each on 16 vCPUs (Intel Xeon).", "rev-vdW-DF2 force constants of an adsorbate by finite differences in our DFT code (98 atoms): 917 s on 16 vCPUs (Intel Xeon)."]}